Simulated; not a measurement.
{"formula": "Ti2NbZn", "space_group": "P4/mmm", "property": "electric field gradients and quadrupole couplings", "method": {"name": "r²SCAN", "program": "dft", "known_error": "In our tests on 74 crystals, none a known magnet or with a U, 83 quadrupole couplings lay typically 10% from the measured ones, but small ones can be far off, and in four salts with nearly degenerate d orbitals Fe's Mössbauer splittings were mostly 1.6 to 3 times too large."}, "notes": ["The gradients are for atoms at rest. Vzz is the tensor's principal value of largest size. A coupling is the size of eQVzz/h, for the isotope's tabulated quadrupole moment Q (Stone, IAEA, INDC(NDS)-0833, 2021).", "The gradients are those of the magnetic state, whose order, uneven filling of the orbitals or slight distortion can give a site a gradient or an asymmetry that the structure's symmetry forbids. Where it makes a site's atoms differ, the largest is given. An NQR line leaves out the hyperfine field of that order, which would split it.", "The remaining notes are on the crystal's structure and ground state.", "r²SCAN can give a metal moments that are too large, or that the real one lacks, and can choose the wrong order."], "caution": "Some of these results are doubtful; see the notes after them.", "values": {"sites": {"Ti": {"Vzz_1e21_V_per_m2": 1.1, "asymmetry": 0.0, "isotope": "49Ti", "quadrupole_coupling_size_MHz": 6.55, "highest_NQR_line_MHz": 1.4}, "Nb": {"Vzz_1e21_V_per_m2": 4.78, "asymmetry": 0.0, "Vzz_axis": "along c (towards a neighbouring Zn)", "isotope": "93Nb", "quadrupole_coupling_size_MHz": 37.0, "highest_NQR_line_MHz": 6.17}, "Zn": {"Vzz_1e21_V_per_m2": -4.94, "asymmetry": 0.0, "isotope": "67Zn", "quadrupole_coupling_size_MHz": 14.6, "highest_NQR_line_MHz": 4.37}}}, "structure": {"cell": {"a": 3.305, "c": 6.146}, "sites": [["Ti", "2g", 0, 0, 0.2509], ["Nb", "1c", 0.5, 0.5, 0], ["Zn", "1d", 0.5, 0.5, 0.5]], "relaxed_in": "r²SCAN", "starting_structure": "a calculated one from the Alexandria database"}, "ground_state": {"method": "r²SCAN", "program": "dft", "energy_above_hull_meV_per_atom": 25, "magnetic_order": "antiferromagnetic"}, "notes_on_the_results": {"notes": ["By Löwdin's projections, Nb's d orbitals hold 4.66 electrons, and dxy + dx²−y² − (dxz + dyz)/2 − dz² is 0.00, with z along the axis of Vzz. These counts move charge from anions to cations, so they compare only between sites with like neighbours, and to about 0.03 electron. A positive imbalance makes Vzz more positive, but uneven p orbitals, which aren't counted, often outweigh it.", "At Ti and Zn, a coarser mesh of k-points may change the gradient by up to a quarter, or by 0.04 × 10²¹ V/m² where it is small."]}, "run_times": {"this_property": ["r²SCAN single point with electric field gradients, 2 runs (8 atoms, spin-polarised): 20 s (1,600 k-points) and 27 s (3,087 k-points) on 16 vCPUs (AMD EPYC).", "r²SCAN single point (8 atoms, 800 k-points, spin-polarised): 35 s on 4 vCPUs (AMD EPYC).", "Together these used 15 vCPU-minutes."]}}